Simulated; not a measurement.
{"property": "core-level binding energies and their shifts (XPS)", "surface": "Ge(100)-(2×1), with one H on each dimer atom", "species": "HfCl4 (hafnium tetrachloride), adsorbed whole. Its Hf is bonded to 1 H of the surface.", "structure_from": "r²SCAN+rVV10 in our DFT code relaxed it, after a search with a learned potential. It's the lowest structure found in which the adsorbate stays whole, and its reactions, which may lead lower, weren't searched for. In that functional it lies at -0.56 eV from the clean slab and the free adsorbate.", "series": ["Core levels after adsorption of compounds of Hf on Ge(100)-(2×1), with one H on each dimer atom, changing the ligands", "Core levels after adsorption of the compounds MCl4 on Ge(100)-(2×1), with one H on each dimer atom, changing the central atom M", "Core levels after adsorption of HfCl4 on H-ended (100) faces, changing the semiconductor", "Core levels after adsorption of HfCl4 on H-ended Ge, changing the face", "Core levels after adsorption of HfCl4 on Ge(100), changing how the surface is ended"], "slab": "The slab was cut from the bulk crystal, with 7 atomic layers and an H-capped back. The lowest 2 layers and their H are held. Here its cell has 56 Ge, 24 H, Hf and 4 Cl in all, on 1.28 nm², which makes 0.78 of the added species per nm².", "definition": "A binding energy is the energy that takes one electron out of that atom's core shell, with the other electrons relaxed and the nuclei held, as in the main line of an X-ray photoelectron spectrum (XPS). It counts from the clean face's vacuum level, with the substrate's own lines held where they are on the clean face, as spectra are aligned in practice. A measured spectrum counts from the sample's Fermi level, and so lies several eV lower, so it's the distances between the lines here, the substrate's included, that compare with one. A shift is this line less the other, so that a positive one is a higher binding energy. Its initial-state part is the change in the depth of the shell's Kohn–Sham level without a hole, and its final-state part is the rest, which is negative where the hole is better screened. Satellites, multiplets and vibrations are left out.", "method": "Plane-wave PAW DFT in VASP 6.6.1, in r²SCAN, HSE06 and PBEsol, all on that one structure, with a cutoff of 450 eV, real-space projectors, Gaussian smearing of 0.05 eV, a shifted 2×2 mesh, and the Coulomb kernel cut off across the vacuum. The PAW files are Ge_d, H, Hf_sv_GW and Cl_GW. Each energy is the difference of two self-consistent total energies, with and without the hole (ΔSCF). The hole is spherical and has no spin, and the rest of the core is frozen. The runs have no spin. The electron leaves the slab. Our own classical correction turns the thin slab, with a hole in every cell, into a thick solid with one hole. It treats the hole as a charge in a layered dielectric (after Komsa and Pasquarello, Phys. Rev. Lett. 110, 095505, 2013), whose permittivity is the slab's own answer to a field in r²SCAN. With a hole the bands' fillings are held, with few or no empty bands, so VASP's warnings of too few bands and of their order are expected. The energy is minimised until a step gains under 3 meV, or for at most 16 steps (twice, if those still gain over 30), in PBEsol from the ground state's orbitals, and then in each other functional from the last one's. That aims at the state which grows out of the ground state, though where the hole pulls an empty level down, electrons can drift into it. Ge's 3d shell is in the valence, so a hole in its 3p shell stands in for one in 3d. HSE06 took one point of that mesh, plus r²SCAN's change from there to the whole mesh. Charges are Bader's, from critic2, and count the hole's own. They're only a rough guide to a shift, since a hole makes its atom's basin swell, and the border between two atoms of one element moves easily. So a species' gain of Bader electrons overstates what the hole draws from the slab, most of all where its atom is bonded to the surface. A bond here is a distance within about 0.4 Å of the sum of two covalent radii.", "scale": "The calculation gives only differences, so each functional is made to match one measured line of each element, which no shift depends on: Hf 4f7/2 at 14.2 eV from the Fermi level in hafnium (as given by the X-Ray Data Booklet), with HSE06 made to match r²SCAN on HfCl4 gas instead; Cl 2p3/2 at 207.39 eV in HCl gas (as given by Beach, 1985); Ge 3d5/2 at 36.85 eV in GeH4 gas (our estimate from the unresolved doublet's 36.9 eV in Perry and Jolly, 1973, on a later calibration). ", "known_errors": "Our lab check was on bare and ended faces of Si, Ge, diamond and SiC, small organic molecules on Si and Ge, and bare III–V faces. r²SCAN missed 31 measured shifts between two lines of one element in one sample by 0.12 eV on average, or 25% of their mean size (HSE06 by 0.12 eV and PBEsol by 0.14 eV), and by 0.6 at most, and had the right sign in 24 of the 25 of 0.2 eV or more. It missed 6 distances between lines of unlike elements by 0.17 eV on average, or 0.06% (HSE06 by 0.16 eV and PBEsol by 0.24 eV), and by 0.3 at most. In a change of those from one species or surface to another it missed by 0.23 eV, or 25% of the changes' mean size. That met our own marks. It had no case like this one, with such a species on this sort of substrate, so these values' errors may be larger. A transition metal's own line in a compound is less sure: r²SCAN missed 6 measured shifts of Ti, Cr, Fe and Co between gases by 0.45 eV on average, or 18% (HSE06 by 0.30 eV). The scale of Hf is set in a metallic crystal, and carries over to other materials less well. On such scales r²SCAN's binding energies of gases were off from measurements by -0.1 to +0.1 eV for Sn, -1.2 to -0.3 eV for Ti, -1.1 to -0.3 eV for Cr, +0.3 to +0.4 eV for Fe and +0.2 to +0.9 eV for Co (at most 0.3%), and no other element was tested. A distance between such a line and another element's has that error too, and shifts between like compounds should be surer. On the molecules by which we chose the PAW files, r²SCAN's shifts differed on average from those of all-electron PySCF, whose whole core relaxes, by 0.04 eV for Hf (2%; 3 molecules; 0.25 eV in the final-state part alone), 0.09 eV for Cl (3%; 7 molecules; 0.03 eV in the final-state part alone) and 0.04 eV for Ge (1%; 5 molecules; 0.10 eV in the final-state part alone). In tests on a few insulators and semiconductors, a line moved by 0.03 eV on average and 0.16 at most with the holes twice as far apart, at the same coverage (21 holes, in PBEsol); by 0.03 eV on average and 0.10 at most with a thicker slab (9 holes, in PBEsol); by 0.01 eV on average and 0.08 at most with a finer k-mesh (15 holes, in PBEsol); by 0.03 eV on average and 0.13 at most with a cutoff of 600 eV and exact projectors (9 holes, in r²SCAN). No shift of a surface species from a free molecule was checked against measurements, and such a one also has the error of the face's vacuum level. The lines are for this coverage, and include the field of the species in the other cells. In three PBEsol tests outside metals, a quarter of the coverage moved a line by 0.14 to 0.37 eV, or 14 to 27% of the species' change to the vacuum level. A line also depends on its structure: bonds 0.02 Å shorter moved one molecule's Hf 4f by 0.22 eV.", "substrate": {"about": "Its own lines are of a hole on one atom near the clean slab's middle, which is only 4 Å under its outermost atoms, moved by their initial-state shifts to the mean of that element's atoms there.", "binding_energy_eV": {"Ge 3d5/2": {"r²SCAN": 33.66, "HSE06": 33.71, "PBEsol": 33.7}}, "standard_deviation_of_those_atoms'_levels_in_r²SCAN_eV": {"Ge": 0.12}, "electronic_permittivity_in_the_slab's_middle_in_r²SCAN": 13.8, "change_of_the_vacuum_level_from_the_clean_face's_in_r²SCAN_eV": 0.39}, "lines": [{"line": "Hf 4f7/2", "atom": "Hf1", "which_is": "Hf in HfCl4, bonded to 4 Cl and H", "atoms_like_it_with_itself": 1, "bond_lengths_ang": {"Cl": [2.31, 2.31, 2.33, 2.33], "H": [2.32]}, "height_over_the_clean_face's_outermost_heavy_atom_ang": 3.0, "doubt": "Its energy was slow to settle, probably as electrons drifted into a level that the hole pulls down. So every functional's value may include some or all of that transfer, and a measured line may be split, or lie higher. ", "binding_energy_eV": {"r²SCAN": 22.27, "HSE06": 22.3, "PBEsol": 21.84}, "shifts": [{"from": "free HfCl4's Hf bonded to 4 Cl", "eV": {"r²SCAN": -2.0, "HSE06": -1.97, "PBEsol": -2.04}, "initial-state_part_in_r²SCAN_eV": -0.34, "final-state_part_in_r²SCAN_eV": -1.66}], "in_r²SCAN": {"bader_charge_without_and_with_the_hole_e": [2.31, 2.27], "species'_gain_of_bader_electrons_with_the_hole": 0.26, "correction_for_the_hole's_images_already_included_eV": 2.84}}, {"line": "Cl 2p3/2", "atom": "Cl2", "which_is": "Cl in HfCl4, bonded to Hf", "atoms_like_it_with_itself": 4, "bond_lengths_ang": {"Hf": [2.31]}, "height_over_the_clean_face's_outermost_heavy_atom_ang": 4.2, "binding_energy_eV": {"r²SCAN": 204.27, "HSE06": 204.29, "PBEsol": 204.25}, "shifts": [{"from": "free HfCl4's Cl bonded to Hf", "eV": {"r²SCAN": -1.86, "HSE06": -1.86, "PBEsol": -1.89}, "initial-state_part_in_r²SCAN_eV": -0.47, "final-state_part_in_r²SCAN_eV": -1.39}], "in_r²SCAN": {"bader_charge_without_and_with_the_hole_e": [-0.58, 0.11], "species'_gain_of_bader_electrons_with_the_hole": 0.2, "range_of_the_like_atoms'_initial-state_shifts_from_this_one_eV": [-0.08, 0.08], "correction_for_the_hole's_images_already_included_eV": 3.04}}], "agreement_of_the_functionals": {"shifts_whose_sign_they_agree_on": 2, "shifts_whose_sign_they_disagree_on": 0, "their_mean_span": "0.06 eV, or 3% of the shifts' mean size"}, "structure": {"about": "In Å, with z along the outward normal. The atoms with lines are numbered, and the rest of the species and the slab's nearest atoms follow.", "cell_ang": [[11.313, 0.0, 0.0], [0.0, 11.313, 0.0], [0.0, 0.0, 24.0]], "atoms": ["Hf1 0.00 0.00 0.00", "Cl2 -1.38 1.38 1.23", "H -1.21 1.22 -1.56", "Cl 1.71 1.10 -1.12", "Cl 1.15 -1.16 1.63", "Cl -1.10 -1.71 -1.13", "Ge -1.59 1.59 -3.04", "H 1.64 4.08 -1.52", "H -4.07 -1.64 -1.52", "H 4.80 0.90 -1.52", "H -0.89 -4.79 -1.52", "H 2.00 -1.99 -1.50", "Ge -3.35 3.36 -2.97", "Ge 0.31 2.56 -4.23", "Ge -2.55 -0.31 -4.23", "H -3.70 3.70 -1.51"]}, "run_times": ["the ground state of a slab in VASP, in PBEsol and then r²SCAN, with its answer to a field (85 atoms): 1,213 s on 16 vCPUs (AMD EPYC).", "the ground state of a slab in VASP, in PBEsol and then r²SCAN and then HSE06 (85 atoms): 3,176 s on 16 vCPUs (AMD EPYC).", "a core hole of a slab in VASP, in PBEsol and then r²SCAN, 2 runs (85 atoms): 686 to 776 s each on 16 vCPUs (Intel Xeon).", "a core hole of a slab in VASP, in PBEsol and then r²SCAN and then HSE06, 2 runs (85 atoms): 1,623 to 2,134 s each on 16 vCPUs (AMD EPYC, Intel Xeon)."]}